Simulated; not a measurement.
{"formula": "(NH4)2C4O4", "space_group": "P2_1/c", "property": "orbital make-up of the electronic states", "method": {"name": "r²SCAN+rVV10, with Löwdin's projections of the states", "program": "our DFT code", "known_error": "In our tests on 61 crystals, our DFT code and VASP agreed within 0.05 eV on a centre and 1 point on a share nine times in ten, but another choice of orbitals often changes a share by 10 to 60% of itself, and typically moves a centre by 0.1 eV, or by 0.3 for an early metal's d and 0.7 for a metal's p."}, "notes": ["Our DFT code projects the states on free atoms' orbitals, made orthogonal by Löwdin's method, and our own script averages over energy, so counts and shares are approximate.", "A shell's centre is the mean energy of the middle 80% of its filled states, over all its element's atoms, and its marks are the means around their 10% and 90% points. Its count includes its share of the bonds, so a formally empty shell has one too.", "What a shell has below the lowest energy that is counted, as in the 2s bands of N, O and F, is left out, so its count can be short.", "Energies are from the valence-band top, and states are counted down to −12 eV. A shell may have gaps between its marks, so its centre is a mean and needn't be a level. Weight in a distant band can pull a mark far out, and the centre too.", "The shares of the highest filled and the lowest empty state are means over any states that are degenerate with them. Those within 0.3 eV can differ, since a flatter band nearby can outweigh that state.", "The rest of the states lies in shells that aren't named, such as most elements' outer s, or in no orbital, as between the atoms.", "The remaining notes are on the crystal's structure and ground state.", "In a crystal of molecules, the gap in r²SCAN+rVV10 was typically 35 to 45% narrower than by G₀W₀ in our tests."], "structure": {"cell": {"a": 3.546, "b": 7.256, "c": 11.83, "beta": 98.2}, "sites": [["C", "4e", 0.0353, 0.1364, 0.477], ["C", "4e", 0.0555, 0.5425, 0.9202], ["H", "4e", 0.3022, 0.0875, 0.0848], ["H", "4e", 0.336, 0.6729, 0.3243], ["H", "4e", 0.3371, 0.0515, 0.865], ["H", "4e", 0.3586, 0.0177, 0.2235], ["O", "4e", 0.0782, 0.198, 0.9524], ["O", "4e", 0.1216, 0.5976, 0.8245], ["N", "4e", 0.4976, 0.057, 0.1559]], "relaxed_in": "r²SCAN+rVV10", "starting_structure": "a calculated one from the Materials Cloud three-dimensional crystals database, as copied in the data set Massive Atomic Diversity"}, "values": {"filled_shells": {"C 2p": {"electrons_per_atom": 2.2, "centre_eV": -6.11, "lower_mark_eV": -9.9, "upper_mark_eV": -1.3}, "H 1s": {"electrons_per_atom": 0.5, "centre_eV": -8.5, "lower_mark_eV": -9.4, "upper_mark_eV": -7.2}, "O 2p": {"electrons_per_atom": 4.7, "centre_eV": -4.22, "lower_mark_eV": -8.2, "upper_mark_eV": -0.8}, "N 2p": {"electrons_per_atom": 4.2, "centre_eV": -8.17, "lower_mark_eV": -9.0, "upper_mark_eV": -5.7}}, "shares_within_0.3_eV_of_the_valence_band_top_percent": {"O 2p": 67, "C 2p": 25, "N 2p": 3, "H 1s": 2, "the rest": 4}, "shares_within_0.3_eV_of_the_conduction_band_bottom_percent": {"C 2p": 65, "O 2p": 30, "H 1s": 1, "the rest": 4}, "shares_of_the_highest_filled_state_percent": {"O 2p": 69, "C 2p": 24, "N 2p": 4, "H 1s": 1, "the rest": 3}, "shares_of_the_lowest_empty_state_percent": {"C 2p": 63, "O 2p": 31, "H 1s": 1, "the rest": 4}}, "ground_state": {"method": "r²SCAN+rVV10", "program": "our DFT code", "energy_above_hull_meV_per_atom": 160, "magnetic_order": "none"}, "run_times": {"this_property": ["Our DFT code, r²SCAN+rVV10 single point with density of states (36 atoms, 84 k-points, 640-point k-mesh for the density of states): 44 s on 16 vCPUs (Intel Xeon)."]}}